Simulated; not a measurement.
{"formula": "Sr2Cu3AgGa4", "space_group": "P-4m2", "property": "optical response and colour of a metal", "method": {"name": "r²SCAN", "program": "dft", "known_error": "In our tests on 21 metals, its reflectance near 633 nm missed the measured one by 4 percentage points in the median, but by 19 to 28 in copper, TiN and AuAl₂, and in an earlier test by 38 in VN."}, "notes": ["The spectrum is that of independent particles, without local fields or spin–orbit coupling. The free electrons' damping isn't calculated, but taken as 0.1 eV. The transitions between bands are smeared by 0.1 eV, and their lifetimes, which would smooth peaks and dips, are left out.", "A reflectance is a flat surface's at normal incidence, and the colour is that of its mirror reflection in daylight. They and ε are means over polarisations. The film is free-standing and has that mean ε, and the sunlight is AM1.5G. The sphere is far smaller than the wavelength, and a value for a range is a mean over photon energy.", "r²SCAN puts the filled d bands of Cu too high, so any transitions from them begin too low, in a true metal by some tenths of an eV.", "The lowest plasmon is taken as the first energy at which ε₁ rises through zero with an ε₂ under 2, or under 5 if that zero is sharp. The strongest peak of energy loss can lie far higher. Over 8 eV ε₁ often grazes zero, so the plasmon can be many eV wide, and another zero could have counted. Its energy hasn't been tested against measurement."], "values": {"unscreened_plasma_energy_of_free_electrons_eV": 5.49, "least_unscreened_plasma_energy_over_polarisations_eV": 4.17, "polarisation_of_plasmon_and_onset": "across c", "lowest_plasmon_eV": 12.26, "interband_onset_eV": null, "reflectance_percent": {"450 nm": 66, "550 nm": 73, "633 nm": 77, "650 nm": 77}, "permittivity_at_633_nm": {"ε1": -17, "ε2": 12}, "interband_ε2": {"0.5 eV": 72, "0.75 eV": 40, "1 eV": 32, "1.25 eV": 24, "1.5 eV": 23, "2 eV": 11, "3 eV": 4.4, "5 eV": 5.7}, "plasmonic_quality_−ε1/ε2_at_633_nm": 1.4, "colour_CIELAB": {"L*": 89, "a*": -1, "b*": 6, "C*": 6}, "sunlight_absorbed_by_an_opaque_piece_percent": 26, "daylight_through_a_10_nm_film_percent": 35, "width_of_hyperbolic_range_eV": 0.0, "absorption_of_a_small_sphere_in_water_um2_per_um3": {"400 to 700 nm": 31, "700 to 1350 nm": 3.8}, "mean_interband_ε2_from_800_to_2500_nm": 34}, "structure": {"cell": {"a": 4.318, "c": 10.425}, "sites": [["Sr", "2g", 0, 0.5, 0.2544], ["Cu", "1a", 0, 0, 0], ["Cu", "2g", 0, 0.5, 0.6242], ["Ag", "1b", 0.5, 0.5, 0], ["Ga", "1c", 0.5, 0.5, 0.5], ["Ga", "1d", 0, 0, 0.5], ["Ga", "2g", 0, 0.5, 0.8661]], "relaxed_in": "r²SCAN", "starting_structure": "a calculated one from the Alexandria database"}, "ground_state": {"method": "r²SCAN", "program": "dft", "energy_above_hull_meV_per_atom": 70, "magnetic_order": "none"}, "notes_on_the_results": {"notes": ["The free electrons' plasma energy is 5.49 eV (6.0 across c and 4.2 along c). The plasmon is given for light polarised across c, where the crystal conducts best. With the transitions between bands, the lowest plasmon lies at 12.26 eV, where that polarisation's ε₁ rises through zero and ε₂, with the free electrons' part, is 0.70.", "Up to 8 eV, the mean ε₂ of the transitions between bands has a local peak of 6.6 at 4.4 eV. For light polarised across c, the ε₂ of the transitions between bands is already over 1 at 0.3 eV, the lowest energy that is looked at, so no onset is given. A clear window, in which it stays under 1 just above the plasmon, is looked for only where the plasmon lies under 5 eV.", "Between 0.5 and 5 eV, a small sphere of it in water absorbs with its most prominent peak at 3.28 eV, where its cross-section for each volume is 71 μm² per μm³ and ε is −3.1 + 4.5i for the polarisation that absorbs most. The sphere's plasmon needs ε₁ near −3.5 and a small ε₂.", "From 3.37 eV to 4.52 eV, ε₁ is negative for one polarisation and positive for another. But to count as hyperbolic it has to be larger in size than ε₂ in both, and no such range is 0.05 eV wide. Within that stretch it comes nearest at 3.52 eV, where ε is −1.3 + 4.5i across c and 1.3 + 4.5i along c."]}, "run_times": {"this_property": ["r²SCAN single point with independent-particle optics (10 atoms, 294 k-points, 147-point k-mesh for the optics, 145 bands, k·p interpolation between the k-points): 56 s on 4 vCPUs (AMD EPYC)."]}}